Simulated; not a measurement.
{"material": "ZrVSi on Ge(001)", "family": "metallic compounds on silicon and germanium", "design": {"semiconductor": "Ge", "face": "(001)", "contact": "ZrVSi"}, "name": "ZrVSi on Ge(001)", "semiconductor": "Ge", "semiconductor_face": "(001)", "contact": "ZrVSi", "contact_structure": "relaxed from COD 9008332", "contact_space_group": "P4/nmm", "spin": "none, so any magnetic order is left out", "terminating_element": null, "segregated_element": null, "method": "Periodic cells of alternating semiconductor and contact, each with two interfaces and its own orientation of the contact, which takes the strain. The learned potential PET-MAD chose each cell's endings and arrangement. Our DFT code then relaxed all but the semiconductor's middle in r²SCAN (PAW, 480 eV). A barrier joins r²SCAN's Fermi level to the bulk's HSE06 band edges through the electrostatic potential in that middle, with spin–orbit coupling in the valence edge. It and the interface energy are means of the cell's two interfaces. The interface energy is against the bulk semiconductor and the strained contact, whose strain energy is the learned potential's, at the chemical potentials given, which are in the middle of any range that is left free, and against the pure element for any added atoms. That with no reservoir has each cell at the potentials that favour it least, of those that the two crystals allow. A relaxation has settled once its forces are under 0.12 eV/Å and the next step promises under 0.03 eV, or once they are under 0.35 eV/Å and two steps have gained under 0.03 eV.", "check_against_measurements": {"summary": "This method failed its comparison with measurements on such contacts. Against published barriers of 12 compound contacts on Si and Ge, half of them sputtered nitrides and most with one reading, it was 0.30 eV off (root mean square). The difference between two contacts was 0.36 eV off, which is worse than the 0.26 eV of predicting none, and had the right sign in only 7 of 18 pairs that differ by 0.2 eV or more. Three of the nitrides, including the worst miss, had an amorphous layer at the interface, which the calculation lacks, but it fails without them too. SiGe and interface energies are unchecked. So these values are this method's, and aren't known to be a real contact's.", "properties": {}}, "known_limit": "In the comparison with measurements, six of the seven contacts on Ge whose electron barriers were calculated under 0.35 eV measure 0.49 to 0.60 eV. So a low calculated electron barrier on Ge, or a high one for holes, is probably not a real contact's.", "notes": ["every interface is clean and at 0 K; the search lets the outer 3 to 4 Å of each crystal mix, which for a reactive metal can take up most or all of the contact, as that may be only 11 Å thick", "the search is short and can miss the lowest arrangement, and the barriers have no image lowering or band bending", "the k-mesh is shifted to leave out the zone's centre, so states at a band's very edge aren't sampled; a negative barrier means that the Fermi level lies in the band, and its size is rough", "VASP supplied the band edges' small steps from the k-mesh to the true extrema, and the spin–orbit shift"], "caution": "Some of these results are doubtful; see the notes after them.", "electron_barrier_eV": 0.52, "hole_barrier_eV": 0.13, "hse06_band_gap_eV": 0.65, "interface_energy_J_per_m2": 0.48, "interface_energy_with_no_reservoir_J_per_m2": 3.31, "values_are": "means over the cells", "cells_without_a_result": 0, "barrier_standard_error_eV": 0.14, "barrier_standard_error_is": "from the 0.14 eV by which such a contact's cells usually scatter", "chemical_potentials_against_the_elements_eV": {"Ge": 0.0, "Zr": -0.81, "V": -0.81, "Si": -0.81}, "cells": [{"contact_face": "(001)", "contact_strains_percent": [-2.4, -2.4], "area_angstrom2": 64.4, "formula": "Ge60Si20V20Zr34", "electron_barrier_eV": 0.52, "hole_barrier_eV": 0.13, "interface_energy_J_per_m2": 0.48, "k_mesh": [4, 4, 1], "largest_force_eV_per_angstrom": 0.135, "relaxation_settled": true, "thickest_mixed_layer_angstrom": 2.5, "contact_atoms": 74, "contact_atoms_over_3.6_angstrom_from_the_semiconductors": 50, "structure_from_the_learned_potential": {"lattice_angstrom": [[8.027, 0.0, 0.0], [0.0, 8.027, 0.0], [0.165, 1.842, 39.509]], "species": ["Si", "Si", "Si", "Si", "Si", "Zr", "Zr", "Zr", "Zr", "Zr", "Zr", "Zr", "Zr", "Zr", "Zr", "Ge", "Ge", "Ge", "Ge", "Ge", "Ge", "Ge", "Ge", "Zr", "Zr", "Ge", "Ge", "Ge", "Ge", "Ge", "Ge", "Ge", "Ge", "Ge", "Ge", "Ge", "Ge", "Ge", "Ge", "Ge", "Ge", "Ge", "Ge", "Ge", "Ge", "Ge", "Ge", "Ge", "Ge", "Ge", "Ge", "Ge", "Ge", "Ge", "Ge", "Ge", "Ge", "Ge", "Ge", "Ge", "Ge", "Ge", "Ge", "Ge", "Ge", "Ge", "Ge", "Ge", "Ge", "Zr", "Zr", "Ge", "Ge", "Ge", "Ge", "Ge", "Ge", "Ge", "Ge", "Zr", "Zr", "Zr", "Zr", "Zr", "Zr", "Zr", "Zr", "Zr", "Zr", "Si", "Si", "Si", "Si", "Si", "V", "V", "V", "V", "V", "V", "V", "V", "V", "V", "Si", "Si", "Si", "Si", "Si", "Zr", "Zr", "Zr", "Zr", "Zr", "Zr", "Zr", "Zr", "Zr", "Zr", "Si", "Si", "Si", "Si", "Si", "V", "V", "V", "V", "V", "V", "V", "V", "V", "V"], "cartesian_positions_angstrom": [[6.865, 4.817, -14.236], [5.245, 0.0, -14.232], [2.037, 6.416, -14.209], [0.448, 1.606, -14.207], [3.634, 3.198, -14.212], [7.664, 7.227, -13.413], [4.447, 5.617, -13.434], [6.052, 2.411, -13.432], [1.238, 4.002, -13.368], [2.842, 0.795, -13.344], [6.849, 4.841, -11.411], [5.254, -0.014, -11.374], [2.01, 6.394, -11.308], [0.487, 1.597, -11.329], [3.596, 3.211, -11.34], [7.642, 7.231, -10.559], [4.386, 5.602, -10.615], [6.084, 2.43, -10.657], [2.965, 0.819, -10.289], [1.171, 3.998, -10.323], [1.492, 7.509, -8.717], [6.272, 4.248, -8.579], [5.749, 6.737, -8.823], [1.862, 2.304, -8.157], [5.219, 1.462, -8.332], [3.892, 3.945, -7.406], [0.248, 4.232, -7.126], [7.624, 8.234, -7.198], [3.594, 7.837, -7.076], [3.974, 5.837, -5.698], [4.014, 1.96, -5.71], [-0.005, 6.206, -5.698], [0.025, 2.169, -5.686], [6.02, 2.007, -4.257], [6.02, 6.02, -4.257], [2.007, 2.007, -4.257], [2.007, 6.02, -4.257], [6.02, 4.013, -2.838], [6.02, 8.027, -2.838], [2.007, 4.013, -2.838], [2.007, 8.027, -2.838], [0.0, 0.0, -1.419], [0.0, 4.013, -1.419], [4.013, 0.0, -1.419], [4.013, 4.013, -1.419], [0.0, 2.007, 0.0], [0.0, 6.02, 0.0], [4.013, 2.007, 0.0], [4.013, 6.02, 0.0], [2.007, 6.02, 1.419], [2.007, 2.007, 1.419], [6.02, 6.02, 1.419], [6.02, 2.007, 1.419], [2.007, 8.027, 2.838], [2.007, 4.013, 2.838], [6.02, 8.027, 2.838], [6.02, 4.013, 2.838], [4.013, 4.013, 4.257], [4.013, 0.0, 4.257], [8.027, 4.013, 4.257], [8.027, 0.0, 4.257], [3.924, 6.022, 5.704], [3.913, 2.033, 5.724], [8.102, 6.033, 5.748], [8.026, 1.977, 5.678], [6.002, 5.379, 6.861], [6.03, 9.264, 6.973], [1.881, 1.951, 7.334], [2.001, 6.362, 7.318], [3.773, 0.333, 8.356], [4.664, 3.457, 8.294], [7.12, 2.43, 9.004], [2.032, 4.234, 8.691], [5.414, 6.211, 9.091], [5.304, 1.729, 10.492], [2.195, 8.266, 10.611], [0.626, 3.527, 10.621], [3.759, 5.003, 10.539], [7.111, 6.672, 10.714], [6.195, 4.23, 11.397], [2.997, 2.611, 11.48], [7.826, 1.073, 11.446], [1.422, 5.891, 11.529], [4.604, 7.419, 11.51], [5.413, 1.836, 13.462], [0.604, 3.452, 13.489], [2.202, 8.261, 13.506], [3.81, 5.035, 13.481], [7.012, 6.652, 13.534], [3.01, 2.636, 14.324], [6.215, 4.234, 14.31], [7.816, 1.044, 14.327], [1.406, 5.854, 14.345], [4.604, 7.456, 14.34], [7.819, 5.042, 16.131], [4.613, 3.441, 16.125], [1.395, 1.842, 16.132], [6.21, 8.262, 16.135], [3.006, 6.654, 16.143], [5.415, 5.842, 16.131], [2.208, 4.242, 16.134], [7.014, 2.642, 16.13], [3.803, 1.04, 16.136], [0.593, 7.463, 16.139], [7.019, 6.652, 17.934], [3.813, 5.045, 17.935], [0.598, 3.443, 17.933], [5.413, 1.838, 17.935], [2.202, 8.261, 17.937], [6.218, 4.245, 18.783], [3.006, 2.641, 18.783], [7.82, 1.036, 18.783], [4.61, 7.456, 18.783], [1.402, 5.851, 18.782], [7.021, 6.656, 20.831], [3.81, 5.046, 20.83], [0.599, 3.446, 20.83], [5.413, 1.838, 20.832], [2.203, 8.26, 20.83], [6.219, 4.247, 21.683], [3.004, 2.639, 21.682], [7.824, 1.04, 21.681], [4.61, 7.454, 21.682], [1.404, 5.851, 21.68], [7.831, 5.052, 23.479], [4.603, 3.44, 23.478], [1.401, 1.842, 23.487], [6.215, 8.265, 23.472], [3.0, 6.648, 23.483], [5.41, 5.848, 23.478], [2.202, 4.243, 23.486], [7.026, 2.65, 23.481], [3.797, 1.031, 23.481], [0.606, 7.465, 23.477]]}, "structure_relaxed_in_r2scan": {"lattice_angstrom": [[8.027, 0.0, 0.0], [0.0, 8.027, 0.0], [0.208, 1.796, 39.527]], "species": ["Si", "Si", "Si", "Si", "Si", "Zr", "Zr", "Zr", "Zr", "Zr", "Zr", "Zr", "Zr", "Zr", "Zr", "Ge", "Ge", "Ge", "Ge", "Ge", "Ge", "Ge", "Ge", "Zr", "Zr", "Ge", "Ge", "Ge", "Ge", "Ge", "Ge", "Ge", "Ge", "Ge", "Ge", "Ge", "Ge", "Ge", "Ge", "Ge", "Ge", "Ge", "Ge", "Ge", "Ge", "Ge", "Ge", "Ge", "Ge", "Ge", "Ge", "Ge", "Ge", "Ge", "Ge", "Ge", "Ge", "Ge", "Ge", "Ge", "Ge", "Ge", "Ge", "Ge", "Ge", "Ge", "Ge", "Ge", "Ge", "Zr", "Zr", "Ge", "Ge", "Ge", "Ge", "Ge", "Ge", "Ge", "Ge", "Zr", "Zr", "Zr", "Zr", "Zr", "Zr", "Zr", "Zr", "Zr", "Zr", "Si", "Si", "Si", "Si", "Si", "V", "V", "V", "V", "V", "V", "V", "V", "V", "V", "Si", "Si", "Si", "Si", "Si", "Zr", "Zr", "Zr", "Zr", "Zr", "Zr", "Zr", "Zr", "Zr", "Zr", "Si", "Si", "Si", "Si", "Si", "V", "V", "V", "V", "V", "V", "V", "V", "V", "V"], "cartesian_positions_angstrom": [[6.792, 4.859, -14.299], [5.152, 0.049, -14.281], [1.949, 6.465, -14.261], [0.368, 1.645, -14.275], [3.556, 3.23, -14.27], [7.569, 7.276, -13.453], [4.366, 5.648, -13.491], [5.978, 2.459, -13.453], [1.163, 4.044, -13.409], [2.756, 0.833, -13.371], [6.773, 4.895, -11.496], [5.178, 0.043, -11.423], [1.914, 6.426, -11.312], [0.394, 1.629, -11.446], [3.524, 3.233, -11.425], [7.568, 7.267, -10.576], [4.294, 5.624, -10.694], [6.035, 2.512, -10.589], [2.883, 0.867, -10.24], [1.097, 4.003, -10.39], [1.539, 7.377, -8.65], [6.106, 4.198, -8.469], [5.694, 6.652, -8.951], [1.748, 2.306, -8.226], [5.217, 1.336, -8.341], [3.775, 3.907, -7.318], [0.247, 4.256, -7.164], [7.65, 8.251, -7.221], [3.524, 7.779, -7.061], [3.986, 5.823, -5.673], [4.024, 1.918, -5.706], [-0.016, 6.215, -5.707], [0.034, 2.189, -5.688], [6.02, 2.007, -4.257], [6.02, 6.02, -4.257], [2.007, 2.007, -4.257], [2.007, 6.02, -4.257], [6.02, 4.013, -2.838], [6.02, 8.027, -2.838], [2.007, 4.013, -2.838], [2.007, 8.027, -2.838], [0.0, 0.0, -1.419], [0.0, 4.013, -1.419], [4.013, 0.0, -1.419], [4.013, 4.013, -1.419], [0.0, 2.007, 0.0], [0.0, 6.02, 0.0], [4.013, 2.007, 0.0], [4.013, 6.02, 0.0], [2.007, 6.02, 1.419], [2.007, 2.007, 1.419], [6.02, 6.02, 1.419], [6.02, 2.007, 1.419], [2.007, 8.027, 2.838], [2.007, 4.013, 2.838], [6.02, 8.027, 2.838], [6.02, 4.013, 2.838], [4.013, 4.013, 4.257], [4.013, 0.0, 4.257], [8.027, 4.013, 4.257], [8.027, 0.0, 4.257], [3.888, 6.017, 5.686], [4.028, 2.015, 5.743], [8.089, 6.041, 5.749], [8.103, 1.993, 5.671], [5.969, 5.359, 6.832], [6.21, 9.262, 7.079], [1.957, 1.865, 7.328], [1.985, 6.419, 7.326], [3.877, 0.332, 8.348], [4.561, 3.499, 8.26], [7.013, 2.582, 9.035], [1.939, 4.254, 8.654], [5.364, 6.162, 9.102], [5.248, 1.713, 10.464], [2.15, 8.245, 10.565], [0.592, 3.528, 10.596], [3.672, 4.99, 10.508], [7.081, 6.668, 10.677], [6.12, 4.218, 11.366], [2.944, 2.578, 11.507], [7.789, 1.054, 11.458], [1.355, 5.902, 11.564], [4.552, 7.409, 11.522], [5.365, 1.831, 13.456], [0.559, 3.445, 13.472], [2.15, 8.253, 13.508], [3.756, 5.03, 13.454], [6.98, 6.652, 13.521], [2.963, 2.632, 14.33], [6.165, 4.234, 14.305], [7.769, 1.049, 14.328], [1.362, 5.842, 14.359], [4.563, 7.444, 14.34], [7.775, 5.032, 16.123], [4.571, 3.438, 16.12], [1.353, 1.841, 16.124], [6.17, 8.257, 16.124], [2.966, 6.647, 16.134], [5.371, 5.834, 16.119], [2.168, 4.234, 16.127], [6.968, 2.643, 16.118], [3.767, 1.034, 16.122], [0.547, 7.458, 16.122], [6.975, 6.647, 17.902], [3.771, 5.041, 17.91], [0.555, 3.438, 17.908], [5.372, 1.835, 17.906], [2.16, 8.257, 17.905], [6.177, 4.24, 18.785], [2.964, 2.636, 18.783], [7.779, 1.028, 18.78], [4.568, 7.453, 18.784], [1.361, 5.846, 18.78], [6.98, 6.65, 20.798], [3.774, 5.044, 20.796], [0.559, 3.442, 20.795], [5.374, 1.834, 20.797], [2.164, 8.255, 20.796], [6.18, 4.241, 21.677], [2.964, 2.636, 21.669], [7.784, 1.035, 21.672], [4.571, 7.454, 21.675], [1.367, 5.848, 21.673], [7.799, 5.045, 23.451], [4.563, 3.429, 23.451], [1.362, 1.838, 23.456], [6.177, 8.266, 23.454], [2.97, 6.644, 23.46], [5.37, 5.841, 23.457], [2.173, 4.238, 23.461], [6.99, 2.644, 23.459], [3.755, 1.032, 23.458], [0.57, 7.46, 23.452]]}}], "notes_on_the_results": {"notes": ["in its cell the two crystals have mixed, so the interface isn't abrupt: the barrier there is that of the mixed layer found, and not of the contact's own crystal and face, and the interface energy includes the heat of that reaction, as far as this thin cell and short search let it go", "the search could add or remove atoms at the chemical potentials given, as if from a reservoir, and the interface energy includes what that gained; had the two crystals been their only source, with pure elements left over, the same cells would give 3.31 J/m², or less if those elements reacted in turn"]}, "run_times": ["structure search with the learned potential PET-MAD (134 atoms): 917 s on 16 vCPUs (AMD EPYC).", "r²SCAN relaxation in our DFT code (134 atoms): 508 s on 16 vCPUs (Intel Xeon).", "r²SCAN single point in our DFT code (134 atoms): 1,235 s on 16 vCPUs (Intel Xeon)."]}